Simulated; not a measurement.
{"reaction": "BCl3(AsH3) → BCl3 + AsH3", "what": "Loss of AsH3 from (arsine)trichloroboron as a neutral molecule, in the gas", "ligands": {"AsH3": "arsine"}, "about": "Each species is calculated as one uncharged molecule in vacuum, in its lowest form found, whatever its form in a real solid, liquid or vapour. Molecules are chosen to fill series, and some have never been made.", "series": ["Loss of AsH3 from MCl3(AsH3) as a neutral molecule, in the gas", "Loss of L from BCl3L as a neutral molecule, in the gas", "Loss of AsH3 from B(AsH3)Z3 as a neutral molecule, in the gas"], "method": {"program": "The DFT code, in Gaussian basis sets, with all electrons and scalar relativity (X2C).", "structures": "Shapes, conformers and spins were searched with the learned potential OrbMol-v2. The lowest few of each spin were then relaxed in PBE0-D3(BJ), which also gave the harmonic vibrations. That used x2c-TZVPPall on C and H, and the energies' basis on other atoms.", "energies": "Single points on those structures, each with a search for lower electronic states, in x2c-TZVPPall (quadruple zeta from K on) with added diffuse functions, and with no counterpoise correction. Open shells are unrestricted, and so is a singlet where that lowers it. Each species has the spin that is lowest in ωB97M-V, which is the main method. ωB97M(2) is a double hybrid.", "CCSD(T)": "On restricted Hartree–Fock orbitals, in x2c-TZVPPall, plus MP2's change on going to x2c-QZVPPall with added diffuse functions. Hf to Hg instead have cc-pwCVTZ-PP and cc-pwCVQZ-PP, with core potentials. The valence is correlated, with any shells just under it, and the rest is frozen. It isn't extrapolated to a complete basis.", "thermal_terms": "An ideal gas at 1 bar, of rigid rotors with PBE0-D3(BJ)'s unscaled harmonic vibrations. The entropy of modes under about 100 cm⁻¹ is damped by Grimme's formula. Only one conformer counts, so entropies and free energies of floppy molecules are rough. All the methods share these terms, and the spin–orbit shift.", "charges_and_bond_orders": "Intrinsic charges and spin populations come from the DFT code's own form of intrinsic atomic orbitals, and bond orders are Wiberg–Mayer indices in similar orbitals.", "spin_orbit_coupling": "Only degenerate radicals' first-order lowering is counted, from their PBE0 orbitals, or for a free atom from the DFT code's built-in PBE atom."}, "check_against_measurements": "On 25 measured binding enthalpies of neutral ligands (mostly CO on transition metals, and amines and ethers on group 13), ωB97M-V is off by a mean of 13 kJ/mol (12%), and misses the marks that were set beforehand. Its changes between like molecules are 52% off, and 23 of the 27 clear ones have the right sign. The other methods' mean errors are PBE0-D3(BJ) 14% (a miss), r²SCAN-D4 17% (a miss), ωB97M(2) 27% (a miss), CCSD(T) 9.9% on 18. CCSD(T)'s leaves out 2 cases with a free Cu atom or opposed spins, withheld by a rule made after this check showed that such values can be far off.", "check_of_the_search": "Of 139 random reactions that were searched again, with 2.5 times the effort and other random starts, 0 of 263 species and 2 of 32 saddles came out over 4 kJ/mol lower. The largest fall in a barrier was 41 kJ/mol (13%). The reaction enthalpies moved by a mean of 0.1 kJ/mol (0.04%). That leaves out 1 whose repeat hadn't ended.", "products_less_reactants": {"enthalpy_at_298_K_kJ_per_mol": {"ωB97M-V": -7.2, "PBE0-D3(BJ)": 5.9, "r²SCAN-D4": -5.0, "ωB97M(2)": -4.6, "CCSD(T)": -6.5}, "agreement": "The 5 values disagree on its sign. They span 13 kJ/mol, or 182% of ωB97M-V's.", "its_parts_kJ_per_mol": {"ωB97M-V electronic energy": -0.9, "spin–orbit shift": 0.0, "PBE0-D3(BJ) zero-point energy": -7.1, "heating to 298 K": 0.8}, "PBE0-D3(BJ)_entropy_at_298_K_J_per_mol_K": 142, "ωB97M-V_Gibbs_energy_at_1_bar_kJ_per_mol": {"298 K": -50, "500 K": -79, "700 K": -107}, "D3(BJ)_dispersion's_part_of_PBE0's_value_kJ_per_mol": 12.6}, "the_broken_bond_in_PBE0-D3(BJ)": {"ligand": "AsH3", "distances_Å": {"B–As": 2.153}, "bond_order": 0.74, "relaxed_force_constant_N_per_m": 70, "ligand's_intrinsic_charge_e": 0.53, "ligand's_Bader_charge_e": 0.28, "electronic_energy_to_part_the_unrelaxed_fragments_kJ_per_mol": 104, "their_relaxation_afterwards_kJ_per_mol": {"the rest": -76, "the ligand": -16}}, "ceilings_on_the_rate": {"method": "A rough ceiling, as no path was searched: the equilibrium constant, times the rate at which the two products would rejoin if every collision of hard spheres 5 Å across did so, and at most kT/h. A barrier to rejoining, a change of spin or the need to line up makes the real rate lower, perhaps by powers of ten. It's the forward rate alone, in the high-pressure limit, so a small molecule at a reactor's pressure can be far slower, and a surface far faster. The rates aren't checked against measurements, and an error of 10 kJ/mol changes one 8-fold at 300 °C. The methods share their entropies, whose error can be tenfold too, and isn't in the spread.", "200 °C": "In every method it's at the cap that kT/h sets, 10^13.0 per s, so the energies don't limit it.", "300 °C": "In every method it's at the cap that kT/h sets, 10^13.1 per s, so the energies don't limit it.", "400 °C": "In every method it's at the cap that kT/h sets, 10^13.1 per s, so the energies don't limit it."}, "species": [{"species": "BCl3(AsH3)", "name": "(arsine)trichloroboron", "formula": "H3AsBCl3", "spin": "singlet", "starts_relaxed": {"by the learned potential": 32, "by DFT, until clearly higher": 8}, "in_PBE0-D3(BJ)": {"bonds_to_the_centre": [{"ligand": "Cl", "count": 3, "distances_Å": {"B–Cl": 1.813}, "bond_order": 1.0, "relaxed_force_constant_N_per_m": 238, "ligand's_intrinsic_charge_e": -0.17}, {"ligand": "AsH3", "count": 1, "distances_Å": {"B–As": 2.153}, "bond_order": 0.74, "relaxed_force_constant_N_per_m": 70, "ligand's_intrinsic_charge_e": 0.53}], "angles_degrees": {"As–B–Cl": [103, 104], "Cl–B–Cl": [115]}, "centre's_charge_e": {"intrinsic": -0.03, "Bader": 1.84}, "dipole_moment_D": 5.15, "highest_filled_level_eV": -8.25, "orbital_gap_eV": 7.23, "zero_point_energy_kJ_per_mol": 84.6, "entropy_at_298_K_J_per_mol_K": 370, "strongest_harmonic_infrared_bands_[cm⁻¹,km/mol]": [[541, 253], [799, 372], [897, 44], [2281, 62], [2314, 53]], "atoms_Å": "B 0.000 0.000 0.000; Cl 0.436 -1.595 -0.744; Cl -1.737 0.157 0.493; Cl 1.192 0.619 1.217; As 0.189 1.386 -1.636; H -0.680 1.143 -2.833; H 1.540 1.494 -2.274; H -0.112 2.824 -1.343"}}, {"species": "BCl3", "name": "boron trichloride", "formula": "BCl3", "spin": "singlet", "starts_relaxed": {"by the learned potential": 16, "by DFT, until clearly higher": 3}, "in_PBE0-D3(BJ)": {"bonds_to_the_centre": [{"ligand": "Cl", "count": 3, "distances_Å": {"B–Cl": 1.737}, "bond_order": 1.21, "relaxed_force_constant_N_per_m": 364, "ligand's_intrinsic_charge_e": -0.05}], "angles_degrees": {"Cl–B–Cl": [120]}, "centre's_charge_e": {"intrinsic": 0.14, "Bader": 2.07}, "dipole_moment_D": 0.0, "highest_filled_level_eV": -9.11, "orbital_gap_eV": 7.33, "zero_point_energy_kJ_per_mol": 20.2, "entropy_at_298_K_J_per_mol_K": 290, "strongest_harmonic_infrared_bands_[cm⁻¹,km/mol]": [[252, 1], [456, 4], [973, 698]], "atoms_Å": "B 0.000 0.000 0.000; Cl 0.455 -1.062 -1.298; Cl -0.005 1.720 -0.246; Cl -0.449 -0.658 1.544"}}, {"species": "AsH3", "name": "arsine", "formula": "H3As", "smiles": "[AsH3]", "spin": "singlet"}], "run_times": ["search over shapes, conformers and spins, with the learned potential OrbMol-v2, 3 runs (4 to 8 atoms): 15 to 56 s each on 4 vCPUs (AMD EPYC).", "PBE0-D3(BJ) relaxations and vibrations, in the DFT code, 3 runs (4 to 8 atoms): 25 to 710 s each on 4 vCPUs (AMD EPYC).", "single points in four functionals, with PBE0's charges and bond orders, in the DFT code, 3 runs (4 to 8 atoms): 11 to 92 s each on 4 vCPUs (AMD EPYC, Intel Xeon).", "CCSD(T) in a triple-zeta basis, and MP2 in a quadruple-zeta one, in the DFT code (8 atoms): 32 s on 16 vCPUs (AMD EPYC).", "CCSD(T) in a triple-zeta basis, and MP2 in a quadruple-zeta one, in the DFT code (4 atoms): 7 s on 8 vCPUs (AMD EPYC).", "CCSD(T) in a triple-zeta basis, and MP2 in a quadruple-zeta one, in the DFT code (4 atoms): 5 s on 4 vCPUs (AMD EPYC).", "PBE0-D3(BJ) single points of the two unrelaxed fragments, in the DFT code (4 atoms): 7 s on 4 vCPUs (AMD EPYC)."]}